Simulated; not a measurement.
{"formula": "FeCo2", "space_group": "Cmmm", "property": "magnetic ground state among collinear orders", "method": {"name": "r²SCAN", "program": "dft", "known_error": "On metals of V to Ni other than oxides and halides in our tests, it told rightly whether a magnet has a net moment or is an antiferromagnet in 82 of 96, made strong magnets' net moments 14% too large on average, and gave moments to 13 of 22 that have no magnetic order. Its competing phases and elements may have used any of our builds. Put on one zero, their energies agreed within 0.13 meV per atom in nine of ten, but about one magnetic run in fifty ended in another state."}, "notes": ["The moments are spins alone, and a site's is that within a sphere whose radius is about 0.4 of its atom's shortest bond.", "A label such as Co1 counts that element's sites, in the structure's order.", "Moments that are too large can reverse the polarisation's sign, as they do in iron.", "r²SCAN puts the magnetic metals Cr, Fe and Co too low in energy beside many of their compounds, so one that has been made can seem unstable, most of all where that element is among its competing phases.", "In our tests r²SCAN made most magnetic metals' net moments too large, a few by over half. A weak moment can be several times too large, and even a large one may not be real."], "caution": "Some of these results are doubtful; see the notes after them.", "structure": {"cell": {"a": 2.811, "b": 12.031, "c": 3.994}, "sites": [["Fe", "4i", 0, 0.3344, 0], ["Co", "2a", 0, 0, 0], ["Co", "2c", 0.5, 0, 0.5], ["Co", "4j", 0, 0.1664, 0.5]], "relaxed_in": "r²SCAN", "starting_structure": "a calculated one from the Alexandria database"}, "values": {"magnetic_order": "ferromagnetic", "kind_of_order_is_decided_in_this_method": true, "net_moment_μB_per_formula_unit": 6.67, "magnetisation_T": 2.3, "site_moments_μB": {"Fe": 2.95, "Co1": 2.02, "Co2": 2.09, "Co3": 2.03}, "spin_polarisation_at_fermi_level_percent": -62, "list_of_orders": [{"order": "parallel spins", "energy_meV_per_magnetic_atom": 0}, {"order": "spins opposed in none of the Co1–Fe pairs at 2.44 Å, none of the Co3–Fe pairs at 2.44 Å, none of the Co1–Co2 pairs at 2.44 Å, none of the Co2–Co3 pairs at 2.45 Å and all of the Co3–Co3 pairs at 2.45 Å", "energy_meV_per_magnetic_atom": 152}, {"order": "spins opposed in none of the Co1–Fe pairs at 2.44 Å, none of the Co3–Fe pairs at 2.44 Å, all of the Co1–Co2 pairs at 2.44 Å, all of the Co2–Co3 pairs at 2.45 Å and none of the Co3–Co3 pairs at 2.45 Å", "energy_meV_per_magnetic_atom": 196}, {"order": "spins opposed in all of the Co1–Fe pairs at 2.44 Å, half of the Co3–Fe pairs at 2.44 Å, half of the Co1–Co2 pairs at 2.44 Å, none of the Co2–Co3 pairs at 2.45 Å and none of the Co3–Co3 pairs at 2.45 Å", "energy_meV_per_magnetic_atom": 334}, {"order": "Co opposed to Fe (spins opposed in all of the Co1–Fe pairs at 2.44 Å, all of the Co3–Fe pairs at 2.44 Å, none of the Co1–Co2 pairs at 2.44 Å, none of the Co2–Co3 pairs at 2.45 Å and none of the Co3–Co3 pairs at 2.45 Å) (1.4 to 2.0 μB on Co)", "energy_meV_per_magnetic_atom": 443}]}, "ground_state": {"method": "r²SCAN", "program": "dft", "energy_above_hull_meV_per_atom": 44}, "notes_on_the_results": {"notes": ["By their coarse meshes of k-points, the list's energies can be several meV off.", "The polarisation is averaged over about 0.1 eV, and is negative since it favours the minority spin.", "Another structure of this formula, one from Alexandria in space group P4/mmm, lies 32 meV per atom below the crystal.", "This is the lowest state found from 30 collinear starts. The list's distances and energies, per Fe or Co atom, are from rougher runs with fewer k-points, on the structure relaxed from parallel spins. With the two compared states relaxed and with the full k-points, the best other state lies 143 meV per Fe or Co atom higher. The list leaves out further states, from +234 up."]}}